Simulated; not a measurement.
{"material": "amorphous SiO₂/largely crystalline HfO₂ with an oxide layer of 75% Be and 25% Sc", "family": "dipole layers between amorphous silica and largely crystalline hafnia", "design": {"dopant": "Sc", "codopant": "Be", "share": 75}, "added_cations_1e14_per_cm2": {"Be": 5.44, "Sc": 1.81}, "method": "Learned potentials made this structure. NEP89 quenched the two films, and PET-MAD relaxed them, and then, with every mass set to 25 u, melted the middle of the stack at 5000 K, held it at 3200 K for 4.5 ps, cooled it to 1400 K in 9 ps and then to 100 K, and relaxed it. r²SCAN at 500 eV (PAW, Γ point, dipole correction) then relaxed it for up to 12 steps, towards 0.12 eV/Å. Atoms tagged 0 stayed where the potentials put them, and those tagged 2 moved as one body. The undoped stacks' and crystalline oxides' values were calculated beforehand in the DFT code, with the same PAW files. A threshold shift is the vacuum step of a blank, which is the same stack with a layer of HfO₂, less this stack's.", "check_against_measurements": "This method missed its check: for six elements, differences between mean shifts were 0.32 V off, where 0.25 was allowed and predicting no change gives 0.44. That supports a large change's direction, and not its size. The other quantities are unchecked. No measured shift was compared for Be. Measured with Sc alone, in other stacks: −0.05 V for a whole film of its oxide, with fixed charge taken out (Adachi et al., ECS Transactions 11(4), 157, 2007).", "limits": "There is no silicon channel, gate metal or fixed charge, and the layer was put at the interface by hand. The potentials have no explicit long-range electrostatics. PET-MAD's energies favour large dipoles more than r²SCAN's do, so it probably exaggerates differences between layers. The slab's free faces can set its gap. The melt's height is fixed by an assumed volume for each oxide, which the added thickness mostly repeats.", "note": "This is one small glass. Its step scatters from glass to glass by 0.6 to 1.2 V, depending on the layer, so only the mean of many is a prediction. A state's shares are as the DFT code divides it among the atoms, and another division would give other shares.", "zero_of_the_shifts": "The blank only adds HfO₂ to HfO₂, which should shift nothing, yet its vacuum step lies 0.26 ± 0.05 V from that of the stack with no layer, for an unknown cause. So the zero of these shifts is unsure by about that much, and those from the blank were mostly more negative than the measured ones.", "threshold_shift_of_all_cells_V": {"mean": 0.051, "standard_error": 0.065, "cells": 128, "mean_from_the_stack_with_no_layer": 0.316}, "r2SCAN": {"vacuum_step_hafnia_less_silica_eV": -2.213, "slab_gap_eV": 3.632, "highest_filled_state_shares": {"Si": 0.03, "O": 0.95, "Hf": 0.01, "Sc": 0.01, "Be": 0.01}, "lowest_empty_state_shares": {"Si": 0.0, "O": 0.4, "Hf": 0.6, "Sc": 0.0, "Be": 0.0}, "threshold_shift_V": 0.192, "largest_force_left_eV_per_angstrom": 0.111, "dopants": {"Be": {"effective_coordination_number": 3.29, "oxygen_bond_angstrom": 1.594, "share_of_its_oxygens_on_Si": 0.43, "share_of_its_oxygens_on_Hf": 0.57}, "Sc": {"effective_coordination_number": 3.2, "oxygen_bond_angstrom": 1.97, "share_of_its_oxygens_on_Si": 0.5, "share_of_its_oxygens_on_Hf": 0.33}}, "Si_O_Si_bridges": 42, "oxygens_on_one_Si": 12, "O_O_bonds": 0}, "structure_from_the_learned_potentials": {"cell_angstrom": [10.5, 10.5, 28.0], "elements": "Si O O Si O O Si O O O O O O O O O O O Si Si O Si O O O O Si Si O O Si O O Si Si O Si O Si Si O O O O Si Si O O O O O O O Si Si O O O Si Si Si O O Si O O O Si O O O Si O Hf Hf O Hf O O O Hf O O Hf O O O O O O Hf Hf Hf O O O O Hf O Hf Hf O O Hf Hf O O Hf O Hf Hf O Hf O Hf O Hf O O O O O Hf O O Hf O O O Hf O O O O O O O O O O O Hf O Hf O Sc O O O Be O Be O Be Sc Be Be O O O Be", "tags": "11011001011100100110111101100100010001010000011110010010001101101000101011122212211221222112121122221112122112222112111122112212112121122122111211111111111111111", "positions_angstrom": [[4.136, 9.872, 11.57], [3.608, 6.804, 9.836], [6.627, 9.704, 5.554], [7.155, 1.65, 15.497], [7.978, 6.518, 12.194], [6.718, 4.893, 7.748], [4.509, 2.993, 8.461], [5.883, 2.925, 9.296], [7.6, 8.615, 7.846], [9.264, 4.491, 13.434], [5.364, 6.012, 11.613], [6.958, 9.966, 10.049], [5.556, 5.339, 5.41], [1.045, 4.351, 6.071], [4.098, 9.72, 9.963], [8.348, 3.036, 8.411], [1.243, 9.675, 5.685], [7.38, 4.714, 10.412], [1.22, 6.208, 11.343], [0.204, 8.68, 6.461], [7.848, 9.808, 12.517], [6.971, 0.182, 11.535], [2.796, 0.124, 11.99], [0.99, 7.422, 10.273], [4.457, 6.346, 7.53], [7.458, 1.689, 11.4], [3.992, 6.846, 11.405], [7.862, 9.688, 6.63], [9.864, 2.401, 6.374], [1.183, 4.784, 10.553], [4.021, 10.445, 8.57], [7.293, 3.114, 5.963], [2.915, 6.08, 5.437], [0.669, 3.279, 10.079], [3.371, 5.82, 8.593], [4.822, 3.277, 6.881], [7.117, 3.914, 8.991], [1.436, 2.043, 10.867], [1.555, 5.878, 6.327], [6.896, 6.182, 11.075], [3.652, 4.265, 9.01], [3.831, 10.454, 5.45], [1.917, 5.953, 7.908], [3.85, 1.557, 8.66], [6.113, 4.17, 6.409], [1.319, 0.552, 11.516], [6.816, 7.301, 9.923], [5.608, 8.737, 16.779], [5.403, 0.211, 12.045], [1.891, 1.73, 6.303], [5.171, 9.845, 7.589], [2.663, 6.254, 12.111], [8.015, 0.734, 7.119], [0.844, 2.901, 6.807], [0.347, 9.777, 14.145], [9.223, 9.119, 5.953], [2.683, 10.059, 7.735], [0.941, 3.118, 8.421], [0.195, 8.708, 9.674], [7.625, 8.628, 9.46], [2.395, 0.167, 6.248], [4.187, 8.32, 12.071], [9.656, 8.64, 13.928], [8.362, 2.306, 6.94], [0.74, 10.054, 10.382], [4.749, 7.971, 5.531], [0.517, 7.113, 6.069], [4.431, 6.442, 5.916], [9.138, 8.477, 10.008], [0.293, 8.938, 8.068], [9.695, 3.207, 10.689], [5.069, 9.499, 5.99], [10.169, 5.872, 18.073], [6.601, 2.138, 18.421], [9.425, 0.011, 17.182], [3.71, 9.029, 20.77], [4.827, 7.281, 21.059], [6.192, 0.278, 22.531], [3.048, 9.222, 17.13], [3.708, 5.534, 20.771], [4.825, 0.28, 21.056], [0.584, 3.806, 15.358], [8.118, 9.002, 16.73], [7.491, 9.023, 22.16], [3.71, 2.032, 20.769], [2.329, 7.334, 18.762], [8.96, 5.527, 20.771], [6.236, 2.024, 20.573], [8.635, 0.274, 22.582], [7.559, 6.141, 16.448], [9.308, 7.114, 16.77], [2.242, 9.028, 22.164], [1.491, 5.516, 18.489], [3.386, 3.782, 22.583], [5.974, 2.477, 16.366], [8.411, 1.659, 16.494], [8.635, 3.772, 22.58], [4.824, 3.782, 21.057], [8.64, 7.276, 22.588], [7.487, 2.023, 22.157], [4.347, 0.067, 16.261], [0.464, 0.341, 12.903], [1.503, 8.543, 14.193], [2.239, 2.03, 22.159], [3.818, 7.284, 17.211], [0.943, 3.78, 22.533], [8.961, 9.023, 20.77], [1.566, 9.302, 18.573], [3.996, 7.397, 15.123], [10.079, 7.275, 21.062], [10.075, 3.775, 21.057], [0.99, 9.018, 20.58], [7.49, 5.524, 22.16], [10.398, 0.182, 18.89], [6.742, 8.93, 18.494], [3.391, 7.282, 22.59], [3.256, 2.046, 18.636], [5.186, 5.753, 16.886], [7.053, 8.203, 14.494], [3.177, 1.769, 16.635], [6.238, 9.022, 20.576], [6.198, 7.276, 22.533], [2.34, 3.699, 16.0], [6.131, 5.148, 14.007], [6.193, 3.778, 22.531], [2.239, 5.53, 22.163], [4.846, 3.421, 18.946], [0.986, 2.024, 20.575], [7.504, 3.897, 18.562], [5.969, 6.652, 15.129], [6.237, 5.525, 20.575], [6.407, 0.192, 15.466], [0.988, 5.524, 20.577], [1.932, 3.561, 18.238], [7.615, 0.282, 18.579], [3.385, 0.281, 22.581], [8.959, 2.023, 20.767], [5.004, 0.693, 18.563], [0.948, 7.275, 22.538], [0.944, 0.28, 22.532], [7.86, 7.299, 18.723], [6.65, 5.661, 18.31], [5.157, 7.339, 18.92], [10.075, 0.274, 21.058], [3.543, 3.646, 14.511], [8.414, 3.158, 12.124], [0.081, 0.082, 15.515], [2.519, 0.367, 19.224], [3.716, 9.976, 14.608], [0.251, 7.383, 13.976], [2.517, 5.654, 16.768], [3.088, 8.575, 14.487], [0.161, 6.489, 12.562], [9.227, 5.842, 12.726], [5.44, 3.477, 14.49], [6.872, 9.202, 15.686], [10.158, 4.786, 14.667], [0.062, 8.62, 17.379], [10.208, 6.369, 15.129], [7.184, 2.382, 14.078], [8.141, 8.72, 13.458]]}, "structure_after_r2SCAN": {"cell_angstrom": [10.5, 10.5, 28.0], "elements": "Si O O Si O O Si O O O O O O O O O O O Si Si O Si O O O O Si Si O O Si O O Si Si O Si O Si Si O O O O Si Si O O O O O O O Si Si O O O Si Si Si O O Si O O O Si O O O Si O Hf Hf O Hf O O O Hf O O Hf O O O O O O Hf Hf Hf O O O O Hf O Hf Hf O O Hf Hf O O Hf O Hf Hf O Hf O Hf O Hf O O O O O Hf O O Hf O O O Hf O O O O O O O O O O O Hf O Hf O Sc O O O Be O Be O Be Sc Be Be O O O Be", "tags": "11011001011100100110111101100100010001010000011110010010001101101000101011122212211221222112121122221112122112222112111122112212112121122122111211111111111111111", "positions_angstrom": [[4.089, 9.978, 11.605], [3.676, 6.809, 9.83], [6.627, 9.704, 5.554], [7.122, 1.175, 15.206], [8.053, 6.544, 12.154], [6.718, 4.893, 7.748], [4.509, 2.993, 8.461], [5.884, 2.923, 9.304], [7.6, 8.615, 7.846], [9.187, 4.374, 13.36], [5.419, 6.222, 11.754], [6.826, 9.877, 10.003], [5.556, 5.339, 5.41], [1.045, 4.351, 6.071], [4.074, 9.779, 10.0], [8.348, 3.036, 8.411], [1.243, 9.675, 5.685], [7.297, 4.704, 10.437], [1.262, 6.122, 11.256], [0.204, 8.68, 6.461], [7.635, 9.429, 12.413], [6.969, 0.024, 11.503], [2.8, 0.328, 11.994], [0.964, 7.34, 10.217], [4.457, 6.346, 7.53], [7.638, 1.453, 11.298], [3.986, 6.915, 11.403], [7.862, 9.688, 6.63], [9.864, 2.401, 6.374], [1.302, 4.716, 10.475], [4.021, 10.445, 8.57], [7.293, 3.114, 5.963], [2.915, 6.08, 5.437], [0.612, 3.284, 10.048], [3.371, 5.82, 8.593], [4.822, 3.277, 6.881], [7.117, 3.914, 8.991], [1.255, 2.003, 10.85], [1.555, 5.878, 6.327], [6.914, 6.188, 11.07], [3.652, 4.265, 9.01], [3.831, 10.454, 5.45], [1.917, 5.953, 7.908], [3.85, 1.557, 8.66], [6.113, 4.17, 6.409], [1.282, 0.518, 11.478], [6.874, 7.233, 9.867], [5.548, 8.378, 16.472], [5.397, 0.338, 12.046], [1.891, 1.73, 6.303], [5.171, 9.845, 7.589], [2.687, 6.226, 12.062], [8.015, 0.734, 7.119], [0.844, 2.901, 6.807], [0.269, 9.508, 13.951], [9.223, 9.119, 5.953], [2.683, 10.059, 7.735], [0.941, 3.118, 8.421], [0.209, 8.667, 9.656], [7.625, 8.604, 9.444], [2.395, 0.167, 6.248], [4.017, 8.404, 12.072], [9.617, 8.344, 13.7], [8.362, 2.306, 6.94], [0.885, 9.956, 10.338], [4.749, 7.971, 5.531], [0.517, 7.113, 6.069], [4.431, 6.442, 5.916], [9.141, 8.54, 10.014], [0.293, 8.938, 8.068], [9.643, 3.389, 10.67], [5.069, 9.499, 5.99], [10.17, 5.504, 17.829], [6.593, 1.651, 18.055], [9.319, -0.426, 16.978], [3.736, 8.578, 20.403], [4.853, 6.83, 20.692], [6.218, -0.173, 22.164], [3.029, 8.85, 16.73], [3.734, 5.084, 20.404], [4.851, -0.171, 20.689], [0.629, 3.477, 15.028], [8.054, 8.531, 16.447], [7.517, 8.573, 21.793], [3.736, 1.581, 20.402], [2.359, 6.95, 18.37], [8.986, 5.076, 20.404], [6.262, 1.573, 20.206], [8.661, -0.177, 22.215], [7.556, 5.592, 16.057], [9.218, 6.701, 16.54], [2.268, 8.577, 21.797], [1.512, 5.145, 18.123], [3.412, 3.331, 22.216], [5.742, 1.829, 15.888], [8.193, 1.272, 16.411], [8.661, 3.322, 22.214], [4.851, 3.332, 20.69], [8.666, 6.825, 22.221], [7.513, 1.572, 21.79], [4.431, -0.25, 15.964], [0.375, 0.159, 12.787], [1.496, 8.342, 13.964], [2.265, 1.579, 21.792], [3.825, 6.913, 16.768], [0.969, 3.33, 22.166], [8.988, 8.573, 20.403], [1.59, 8.889, 18.182], [4.053, 7.028, 14.692], [10.105, 6.825, 20.695], [10.101, 3.324, 20.69], [1.016, 8.568, 20.212], [7.516, 5.074, 21.793], [10.416, -0.196, 18.573], [6.696, 8.437, 18.153], [3.417, 6.832, 22.223], [3.183, 1.636, 18.317], [5.16, 5.338, 16.432], [7.003, 7.621, 14.243], [3.096, 1.36, 16.336], [6.264, 8.571, 20.208], [6.224, 6.825, 22.166], [2.382, 3.296, 15.67], [6.158, 4.375, 13.514], [6.219, 3.328, 22.164], [2.265, 5.08, 21.796], [4.827, 2.993, 18.576], [1.012, 1.573, 20.208], [7.444, 3.429, 18.184], [5.966, 5.962, 14.639], [6.264, 5.075, 20.208], [6.509, -0.324, 15.082], [1.014, 5.073, 20.21], [1.924, 3.187, 17.914], [7.589, -0.228, 18.354], [3.412, -0.169, 22.214], [8.985, 1.572, 20.4], [4.979, 0.272, 18.208], [0.974, 6.824, 22.171], [0.97, -0.171, 22.165], [7.809, 6.784, 18.353], [6.583, 5.171, 17.9], [5.145, 6.866, 18.537], [10.102, -0.176, 20.69], [3.591, 3.218, 14.172], [8.382, 3.013, 12.122], [-0.041, -0.218, 15.33], [2.531, -0.083, 18.915], [3.784, 9.72, 14.292], [0.281, 7.158, 13.835], [2.541, 5.251, 16.392], [3.169, 8.304, 14.093], [0.186, 6.263, 12.453], [9.255, 5.686, 12.614], [5.335, 2.667, 13.695], [6.814, 8.669, 15.376], [10.221, 4.557, 14.487], [-0.036, 8.229, 17.133], [10.306, 6.099, 14.963], [7.377, 1.953, 13.853], [8.07, 8.178, 13.145]]}, "run_times": ["melt and quench of 2 cells with the learned potential PET-MAD, 64 runs (161 atoms): 1,920 to 4,810 s each on 4 vCPUs (AMD EPYC, Intel Xeon).", "r²SCAN relaxation, 128 runs (161 atoms): 111 to 1,269 s each on 16 vCPUs (AMD EPYC, Intel Xeon).", "HSE06 single point, 4 runs (161 atoms): 605 to 812 s each on 16 vCPUs (AMD EPYC, Intel Xeon)."]}